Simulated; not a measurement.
{"formula": "IrP3O9", "space_group": "Cc", "property": "Mössbauer parameters", "of": {"nucleus": "193Ir"}, "method": {"name": "r²SCAN", "program": "dft", "known_error": "These runs use's own PAW data, which differ from the ground state's."}, "notes": ["Spin–orbit coupling is left out, which can move the gradients at and beside Ir. In our tests it moved some heavy elements' by next to nothing, and Bi's in Bi₂Se₃ by over half.", "Where the asymmetry is near 1, the signs and Vzz's axis say little.", "The remaining notes are on the crystal's structure and ground state.", "A real form can lie above another if it is made at high pressure or temperature. DFT can also misrank two forms, as r²SCAN puts rutile above anatase, and hcp Co above bcc.", "In our tests on compounds of Rh, Ir, Pd, Pt or Au with oxygen or a halogen, the gap in r²SCAN was typically 30 to 50% narrower than HSE06's, which may itself be too wide.", "With spin–orbit coupling a gap in r²SCAN is usually too narrow, so it needn't be nearer the real one than the gap without."], "caution": "The crystal's structure or ground state is in some doubt; see the notes after the results.", "structure": {"cell": {"a": 13.118, "b": 19.257, "c": 9.378, "beta": 127.23}, "sites": [["Ir", "4a", 0, 0.0798, 0], ["Ir", "4a", 0.0027, 0.4114, 0.0041], ["Ir", "4a", 0.4793, 0.2561, 0.9684], ["P", "4a", 0.1243, 0.1961, 0.3012], ["P", "4a", 0.1276, 0.1356, 0.8074], ["P", "4a", 0.1447, 0.4746, 0.8384], ["P", "4a", 0.2237, 0.355, 0.7112], ["P", "4a", 0.2506, 0.3131, 0.2552], ["P", "4a", 0.2657, 0.0193, 0.7734], ["P", "4a", 0.3483, 0.1378, 0.6562], ["P", "4a", 0.3518, 0.1965, 0.1561], ["P", "4a", 0.3669, 0.4679, 0.6846], ["O", "4a", 0.0071, 0.2078, 0.2904], ["O", "4a", 0.0198, 0.1123, 0.8094], ["O", "4a", 0.0409, 0.4688, 0.8589], ["O", "4a", 0.0926, 0.1662, 0.6373], ["O", "4a", 0.0984, 0.1675, 0.1338], ["O", "4a", 0.1279, 0.3101, 0.5573], ["O", "4a", 0.1362, 0.3359, 0.0741], ["O", "4a", 0.1359, 0.4659, 0.2299], ["O", "4a", 0.1513, 0.4036, 0.7593], ["O", "4a", 0.1588, 0.0185, 0.1129], ["O", "4a", 0.2102, 0.2634, 0.3509], ["O", "4a", 0.2169, 0.145, 0.4622], ["O", "4a", 0.2214, 0.0731, 0.8543], ["O", "4a", 0.2175, 0.189, 0.9654], ["O", "4a", 0.2712, 0.4047, 0.6256], ["O", "4a", 0.2809, 0.4769, 0.0297], ["O", "4a", 0.3322, 0.0625, 0.7061], ["O", "4a", 0.3349, 0.2673, 0.2244], ["O", "4a", 0.333, 0.3238, 0.8841], ["O", "4a", 0.3361, 0.3656, 0.3932], ["O", "4a", 0.3518, 0.1876, 0.7809], ["O", "4a", 0.366, 0.1384, 0.272], ["O", "4a", 0.3678, 0.0184, 0.4405], ["O", "4a", 0.3987, 0.4937, 0.8577], ["O", "4a", 0.4592, 0.1411, 0.6497], ["O", "4a", 0.4586, 0.2079, 0.1436], ["O", "4a", 0.4804, 0.4495, 0.6909]], "relaxed_in": "r²SCAN", "starting_structure": "a calculated one from the Materials Project"}, "values": {"sites": {"Ir1": {"isomer_shift_mm_per_s": -2.8, "quadrupole_splitting_mm_per_s": -0.86, "Vzz_1e21_V_per_m2": -5.26, "asymmetry": 0.63, "Vzz_axis": "towards a neighbouring O"}, "Ir2": {"isomer_shift_mm_per_s": -2.8, "quadrupole_splitting_mm_per_s": 0.62, "Vzz_1e21_V_per_m2": 3.86, "asymmetry": 0.47, "Vzz_axis": "towards a neighbouring O"}, "Ir3": {"isomer_shift_mm_per_s": -2.8, "quadrupole_splitting_mm_per_s": -0.77, "Vzz_1e21_V_per_m2": -4.36, "asymmetry": 0.96, "Vzz_axis": "towards a neighbouring O"}}, "mean_isomer_shift_mm_per_s": -2.8}, "ground_state": {"method": "r²SCAN", "program": "dft", "energy_above_hull_meV_per_atom": 7, "magnetic_order": "none"}, "notes_on_the_results": {"notes": ["The parameters are for atoms at rest. Velocities are for the γ ray of 73 keV. The splitting has the sign of eQVzz, for the ground level's tabulated quadrupole moment Q of +751 mb (Stone, IAEA, INDC(NDS)-0833, 2021). A site's number counts its element's sites in the structure's order.", "By Löwdin's projections in the DFT code, Ir1's d orbitals hold 7.23 electrons, and dxy + dx²−y² − (dxz + dyz)/2 − dz² is −0.04, with z along the axis of Vzz; Ir2's d orbitals hold 7.23 electrons, and dxy + dx²−y² − (dxz + dyz)/2 − dz² is +0.03, with z along the axis of Vzz; Ir3's d orbitals hold 7.22 electrons, and dxy + dx²−y² − (dxz + dyz)/2 − dz² is 0.00, with z along the axis of Vzz. These counts move charge from anions to cations, so they compare only between sites with like neighbours, and to about 0.03 electron. A positive imbalance makes Vzz more positive, but uneven p orbitals, which aren't counted, often outweigh it.", "The isomer shift is against Ir metal, from the density at the nucleus by a straight line that is fitted to the measured shifts of 7 sites. So few sites make the known error itself unsure, and five of them are complex ions, which we calculated in salts of our own choice.", "The remaining notes are on the crystal's structure and ground state.", "The crystal lies 7 meV per atom above another structure of this formula, one from the Materials Project in space group P-1.", "The ground state's band edges weren't searched for again with spin–orbit coupling, so its gap with that may be too wide."]}, "run_times": {"this_property": ["r²SCAN single point with electric field gradients (78 atoms, 45 k-points): 2.0 min on 4 vCPUs (Intel Xeon).", "r²SCAN single point (78 atoms, 45 k-points): 1.8 min on 16 vCPUs (AMD EPYC).", "Together these used 36 vCPU-minutes."]}}